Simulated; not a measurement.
{"formula": "Ca2MgFe(CO3)4", "space_group": "P-1", "property": "electric field gradients and quadrupole couplings", "method": {"name": "r²SCAN+U (U = 2.5 eV on Fe)", "program": "dft", "known_error": "In our tests on 74 crystals, none a known magnet or with a U, 83 quadrupole couplings lay typically 10% from the measured ones, but small ones can be far off, and in four salts with nearly degenerate d orbitals Fe's Mössbauer splittings were mostly 1.6 to 3 times too large."}, "notes": ["The gradients are for atoms at rest. Vzz is the tensor's principal value of largest size. A coupling is the size of eQVzz/h, for the isotope's tabulated quadrupole moment Q (Stone, IAEA, INDC(NDS)-0833, 2021). A site's number counts its element's sites in the structure's order.", "The gradients are those of the magnetic state, whose order, uneven filling of the orbitals or slight distortion can give a site a gradient or an asymmetry that the structure's symmetry forbids. Where it makes a site's atoms differ, the largest is given. An NQR line leaves out the hyperfine field of that order, which would split it.", "The remaining notes are on the crystal's structure and ground state.", "In our tests on oxides, the gap in r²SCAN with a U missed measured ones by 0.5 eV on average, and was about as often too wide as too narrow.", "r²SCAN+U can choose the wrong magnetic order, or give one to a crystal that really has none."], "caution": "Some of these results are doubtful; see the notes after them.", "structure": {"cell": {"a": 4.834, "b": 6.027, "c": 7.738, "alpha": 106.51, "beta": 90.07, "gamma": 90.61}, "sites": [["Ca", "1a", 0, 0, 0], ["Ca", "1h", 0.5, 0.5, 0.5], ["Mg", "1b", 0, 0, 0.5], ["Fe", "1e", 0.5, 0.5, 0], ["C", "2i", 0.0019, 0.4863, 0.755], ["C", "2i", 0.5004, 0.0125, 0.7413], ["O", "2i", 0.1137, 0.3449, 0.6172], ["O", "2i", 0.1543, 0.6169, 0.8805], ["O", "2i", 0.2355, 0.0032, 0.2737], ["O", "2i", 0.2624, 0.4963, 0.2351], ["O", "2i", 0.342, 0.8876, 0.6172], ["O", "2i", 0.3928, 0.1472, 0.8848]], "relaxed_in": "r²SCAN+U (U = 2.5 eV on Fe)", "starting_structure": "a calculated one from the Materials Project"}, "values": {"sites": {"Ca1": {"Vzz_1e21_V_per_m2": -1.62, "asymmetry": 0.64, "isotope": "43Ca", "quadrupole_coupling_size_MHz": 1.59, "highest_NQR_line_MHz": 0.327}, "Ca2": {"Vzz_1e21_V_per_m2": -2.07, "asymmetry": 0.36, "isotope": "43Ca", "quadrupole_coupling_size_MHz": 2.04, "highest_NQR_line_MHz": 0.432}, "Mg": {"Vzz_1e21_V_per_m2": -0.189, "asymmetry": 0.12, "Vzz_axis": "at 34° to its shortest bond (to O)", "isotope": "25Mg", "quadrupole_coupling_size_MHz": 0.908, "highest_NQR_line_MHz": 0.272}, "Fe": {"Vzz_1e21_V_per_m2": 20.1, "asymmetry": 0.06}, "C1": {"Vzz_1e21_V_per_m2": 3.07, "asymmetry": 0.04}, "C2": {"Vzz_1e21_V_per_m2": 3.11, "asymmetry": 0.04}, "O1": {"Vzz_1e21_V_per_m2": 12.4, "asymmetry": 0.94, "isotope": "17O", "quadrupole_coupling_size_MHz": 7.67, "highest_NQR_line_MHz": 2.05}, "O2": {"Vzz_1e21_V_per_m2": 12.3, "asymmetry": 0.92, "isotope": "17O", "quadrupole_coupling_size_MHz": 7.61, "highest_NQR_line_MHz": 2.04}, "O3": {"Vzz_1e21_V_per_m2": 12.3, "asymmetry": 0.93, "isotope": "17O", "quadrupole_coupling_size_MHz": 7.64, "highest_NQR_line_MHz": 2.05}, "O4": {"Vzz_1e21_V_per_m2": 12.2, "asymmetry": 0.99, "isotope": "17O", "quadrupole_coupling_size_MHz": 7.56, "highest_NQR_line_MHz": 2.0}, "O5": {"Vzz_1e21_V_per_m2": 12.3, "asymmetry": 0.95, "isotope": "17O", "quadrupole_coupling_size_MHz": 7.64, "highest_NQR_line_MHz": 2.04}, "O6": {"Vzz_1e21_V_per_m2": 12.3, "asymmetry": 0.91, "isotope": "17O", "quadrupole_coupling_size_MHz": 7.64, "highest_NQR_line_MHz": 2.05}}}, "ground_state": {"method": "r²SCAN+U", "program": "dft", "energy_above_hull_meV_per_atom": 1, "magnetic_order": "ferromagnetic", "kind_of_order_is_decided_in_this_method": false}, "notes_on_the_results": {"notes": ["Where the asymmetry is near 1, Vzz's sign and axis say little.", "The remaining notes are on the crystal's structure and ground state.", "The magnetic order is undecided, since the lowest states are too close to rank with confidence.", "The gap depends on the order: in r²SCAN+U and on the same k-points, another state, with opposed spins and no net moment, has a gap that is 0.09 eV wider.", "The electrons with a U may settle in several states, and this is the lowest that a search found in this cell."]}, "run_times": {"this_property": ["r²SCAN+U single point with electric field gradients (20 atoms, 192 k-points, spin-polarised): 42 s on 16 vCPUs (AMD EPYC)."]}}